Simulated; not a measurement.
{"formula": "TbNi4Si", "space_group": "Cmmm", "property": "electron–phonon coupling and superconductivity", "method": {"name": "Harmonic phonons and their coupling to the electrons by linear response in r²SCAN, without spin–orbit coupling, and then the isotropic Eliashberg equations, with an assumed μ* of 0.13, the conventional value (arXiv:cond-mat/9604124), which we take at the phonons' root mean square energy", "program": "our DFT code", "known_error": "In our tests on 39 superconductors it gave 0.3 to 5.5 times the measured transition temperature, and typically 1.3 times, on 20 its λ was typically 1.5 times the value inferred from experiment, and a few metals that hardly superconduct, or don't, got transitions of up to 12 K, but no crystal in those tests has 4f moments."}, "notes": ["The mesh of phonons stands for a supercell 12 Å wide. The electrons' smearing of 0.4 eV, with which the phonons were calculated, can hide a weak charge-density wave. For the sums over the Fermi surface, the phonons and their coupling were interpolated onto a much denser mesh.", "The 4f moments of Tb, which would break the pairs and could remove any transition, are left out.", "A transition temperature of zero means that none was found down to 0.1 K.", "The remaining notes are on the crystal's structure and ground state.", "Tb is calculated as trivalent, with its 4f electrons held in the core, so their moment and levels are left out. Its PAW file is pslibrary's, regenerated with an added f projector that was set by agreement with VASP."], "caution": "Some of these results are doubtful; see the notes after them.", "values": {"electron_phonon_coupling_lambda": 0.27, "lambda_by_the_element_that_moves": {"Tb": 0.05, "Ni": 0.19, "Si": 0.04}, "three_lowest_branches_share_of_lambda_percent": 19, "most_strongly_coupled_share_of_the_zone_that_gives_half_of_lambda_percent": 44, "superconducting_temperature_without_4f_moments_K": 0.0, "superconducting_temperature_at_other_mu_star_without_4f_moments_K": {"0.10": 0, "0.16": 0}, "superconducting_temperature_anisotropic_without_4f_moments_K": 0.0, "sommerfeld_coefficient_with_phonon_enhancement_mJ_per_K2_per_mol_of_formula_units": 11, "states_of_both_spins_at_fermi_level_per_eV_per_atom": 0.58, "plasma_energy_eV": 4.5, "root_mean_square_fermi_speed_1e6_m_per_s": 0.42, "coupling_weighted_logarithmic_mean_phonon_energy_meV": 20, "coupling_weighted_root_mean_square_phonon_energy_meV": 24, "lambda_times_mean_square_phonon_energy_meV2": 160, "phonon_energy_below_which_half_of_lambda_lies_meV": 19, "highest_phonon_energy_meV": 50}, "structure": {"cell": {"a": 5.024, "b": 8.106, "c": 3.917}, "sites": [["Tb", "2a", 0, 0, 0], ["Ni", "4f", 0.25, 0.25, 0.5], ["Ni", "4i", 0, 0.3412, 0], ["Si", "2c", 0.5, 0, 0.5]], "relaxed_in": "r²SCAN", "starting_structure": "a calculated one from the Materials Project"}, "ground_state": {"method": "r²SCAN", "program": "our DFT code", "energy_above_hull_meV_per_atom": 0, "magnetic_order_without_4f_moments": "none"}, "notes_on_the_results": {"notes": ["With an eighth of the points on the mesh for the Fermi surface, λ comes out 1% lower. The full mesh's density of states is within 3% of the converged one. The phonons' own mesh wasn't refined. The phonons were calculated directly at none of the wavevectors that would double the primitive cell, so an instability there could be missed."]}, "run_times": {"this_property": ["Our DFT code, r²SCAN single point, 2 runs (6 atoms): 11 s (120 k-points) and 27 s (1,080 k-points) on 4 vCPUs (Intel Xeon).", "Our DFT code, r²SCAN relaxation (6 atoms, 504 k-points, 3 steps): 20 s on 4 vCPUs (Intel Xeon).", "Our DFT code, r²SCAN DFPT electron–phonon coupling with its ground state, Boltzmann resistivity and Eliashberg equations (6 atoms, 9×9×9 k-mesh, 3×3×3 q-mesh, 22×22×22 fine k- and q-mesh): 14 min on 60 vCPUs (Intel Xeon).", "Together these used 14 vCPU-hours."]}}